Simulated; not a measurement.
{"formula": "Cs2La2Te3S", "space_group": "P3m1", "property": "relaxed structure and formation energy", "method": {"name": "r²SCAN+rVV10", "program": "dft"}, "notes": ["A learned potential took the relaxation's first steps, and DFT finished it. No distortion of lower symmetry was looked for, except any that an order of spins or orbitals brings, so the crystal may be unstable against one.", "The values with spin–orbit coupling rest on a further run, with no atom moved. All the others leave it out.", "The hull is built from a list of measured and predicted phases of these elements, in the same method. Most of those were relaxed by a learned potential and then loosely by DFT, which in a few left the potential's cell as it was.", "A label such as Cs1 counts that element's sites, in the structure's order.", "Our list of phases has no other structure of this formula, so none was compared.", "The gap in r²SCAN+rVV10 is typically 20 to 30% too narrow, by our tests.", "With spin–orbit coupling a gap in r²SCAN+rVV10 is usually too narrow, so it needn't be nearer the real one than the gap without."], "values": {"formation_energy_eV_per_atom": -1.847, "energy_above_hull_meV_per_atom": 21, "cohesive_energy_eV_per_atom": 4.42, "band_gap_eV": 1.83, "gap_is_direct": false, "least_direct_gap_eV": 2.25, "density_g_per_cm3": 5.01, "volume_Å3_per_atom": 39.75, "magnetic_order": "none", "formation_energy_with_spin_orbit_eV_per_atom": -1.844, "band_gap_with_spin_orbit_eV": 1.57, "least_direct_gap_with_spin_orbit_eV": 2.11, "dimensions_of_bonding": 3, "is_polar": true, "nearest_neighbours_Å": {"La–S": 2.98, "La–Te": 3.22, "Cs–S": 3.62, "Cs–Te": 3.77}, "neighbours": {"Cs1": "3 S at 3.62 Å and 3 Te at 3.77 Å [CsS₃Te₃ trigonal prism]", "Cs2": "6 Te (3 at 3.77 and 3 at 3.80 Å) [CsTe₆ trigonal prism]", "La1": "3 S at 2.98 Å and 3 Te at 3.24 Å [LaS₃Te₃ octahedron, angles 84 to 101°]", "La2": "6 Te (3 at 3.22 and 3 at 3.23 Å) [LaTe₆ octahedron]", "Te1, Te2 and Te3": "3 La at 3.22 to 3.24 Å and 3 Cs at 3.77 to 3.80 Å", "S": "3 La at 2.98 Å and 3 Cs at 3.62 Å"}, "lowest_mixture_of_other_formulas": [{"formula": "CsLaTe2", "space_group": "R-3m", "share_of_atoms": 0.75, "formation_energy_eV_per_atom": -1.759, "structure_is_by_analogy": true}, {"formula": "CsLaS2", "space_group": "R-3m", "share_of_atoms": 0.25, "formation_energy_eV_per_atom": -2.194, "structure_is_from": "the Materials Project"}], "energy_above_that_mixture_meV_per_atom": 21}, "structure": {"cell": {"a": 4.597, "c": 17.371}, "sites": [["Cs", "1a", 0, 0, 0], ["Cs", "1b", "1/3", "2/3", 0.4794], ["La", "1c", "2/3", "1/3", 0.219], ["La", "1c", "2/3", "1/3", 0.7403], ["Te", "1a", 0, 0, 0.3255], ["Te", "1a", 0, 0, 0.6357], ["Te", "1b", "1/3", "2/3", 0.8459], ["S", "1b", "1/3", "2/3", 0.1413]], "relaxed_in": "r²SCAN+rVV10", "before_relaxation": {"source": "a calculated one from the Open Quantum Materials Database", "space_group": "P3m1", "cell": {"a": 4.638, "c": 17.504}, "sites": [["Cs", "1a", 0, 0, 0], ["Cs", "1b", "1/3", "2/3", 0.4783], ["La", "1c", "2/3", "1/3", 0.2199], ["La", "1c", "2/3", "1/3", 0.7392], ["Te", "1a", 0, 0, 0.3253], ["Te", "1a", 0, 0, 0.6358], ["Te", "1b", "1/3", "2/3", 0.8438], ["S", "1b", "1/3", "2/3", 0.1438]]}}, "notes_on_the_results": {"notes": ["Through its 3 Te and 3 S, La1 shares edges with 6 La. Through its 6 Te, La2 shares edges with 6 La. That count leaves out Cs.", "The formation energy is relative to bcc Cs, double hcp La, trigonal Te and orthorhombic S₈.", "No moments survive from a start with parallel spins.", "The band gap is indirect, from Γ to M. The least direct gap lies at M."], "on_the_method": {"known_error": "On compounds with a large volume per atom in our tests, it missed measured formation enthalpies by 0.06 eV per atom and volumes by 1.7% on average. Its competing phases and elements may have used any of our builds. Put on one zero, their energies agreed within 0.13 meV per atom in nine of ten, but about one magnetic run in fifty ended in another state."}}, "run_times": {"relaxation_and_ground_state": ["The learned potential PET-MAD, first guess at the structure, which DFT may not use (8 atoms): 19 s on 4 vCPUs (Intel Xeon).", "r²SCAN+rVV10 single point, 2 runs (8 atoms, 36 k-points): 13 s and 22 s (spin-polarised) on 4 vCPUs (Intel Xeon).", "r²SCAN+rVV10 relaxation (8 atoms, 36 k-points, 5 steps): 19 s on 4 vCPUs (Intel Xeon).", "r²SCAN+rVV10 relaxation (8 atoms, 144 k-points, 4 steps): 17 s on 16 vCPUs (Intel Xeon).", "r²SCAN+rVV10 single point with band energies, 3 runs (8 atoms, 36 k-points): from 17 s (bands at 12 k-points) to 34 s (bands at 50 k-points) on 4 vCPUs (Intel Xeon), summing to 82 s.", "r²SCAN+rVV10+SOC single point with band energies, 2 runs (8 atoms, 36 k-points): 10 s (bands at 10 k-points) and 13 s (with a search for the band edges over many further k-points) on 16 vCPUs (Intel Xeon).", "Together these used 21 vCPU-minutes."]}}